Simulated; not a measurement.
{"formula": "Ba4YFe3O12", "space_group": "P-1", "property": "altermagnetism and spin splitting", "method": {"name": "r²SCAN+U (U = 2.5 eV on Fe)", "program": "dft", "known_error": "Its classing of a given order agreed with a second analysis for all 137 antiferromagnets in our tests, so it is as sure as the calculated order and structure."}, "notes": ["These values belong to the calculated collinear order, which may well not be the real one, and another order would have others.", "The remaining notes are on the crystal's structure and ground state.", "In our tests on oxides, the gap in r²SCAN with a U missed measured ones by 0.5 eV on average, and was about as often too wide as too narrow.", "r²SCAN+U can choose the wrong magnetic order, or give one to a crystal that really has none."], "caution": "The crystal's structure or ground state is in some doubt; see the notes after the results.", "values": {"is_altermagnet": false, "largest_spin_moment_within_a_sphere_μB": 3.17}, "structure": {"cell": {"a": 5.772, "b": 5.874, "c": 10.045, "alpha": 74.78, "beta": 89.45, "gamma": 60.61}, "sites": [["Ba", "2i", 0.1331, 0.7341, 0.3931], ["Ba", "2i", 0.2936, 0.4172, 0.8506], ["Y", "1a", 0, 0, 0], ["Fe", "1f", 0.5, 0, 0.5], ["Fe", "2i", 0.3938, 0.2045, 0.228], ["O", "2i", 0.177, 0.2074, 0.3784], ["O", "2i", 0.1942, 0.5941, 0.1536], ["O", "2i", 0.2052, 0.1207, 0.128], ["O", "2i", 0.3434, 0.8691, 0.8802], ["O", "2i", 0.3816, 0.2383, 0.6077], ["O", "2i", 0.3898, 0.7885, 0.6267]], "relaxed_in": "r²SCAN+U (U = 2.5 eV on Fe)", "starting_structure": "a guess, made by putting other elements into another crystal's structure, and relaxing or resizing it with learned potentials"}, "ground_state": {"method": "r²SCAN+U", "program": "dft", "energy_above_hull_meV_per_atom": 9, "magnetic_order": "antiferromagnetic"}, "notes_on_the_results": {"notes": ["In the calculated order, spins are opposed in all of the Fe1–Fe2 pairs at 2.62 Å. An element's sites are numbered as they come in the structure. The real crystal's pattern can be another.", "It isn't an altermagnet, since a translation takes one spin's atoms to the other's, which makes the two spins' bands the same at every k-point. None of the orders that were searched is one.", "The remaining notes are on the crystal's structure and ground state.", "The crystal's relaxation began in space group R-3m with 20 atoms in the primitive cell, and didn't keep that symmetry.", "In rougher runs, whose k-points may differ, another magnetic order lies only 1.7 meV per Fe above the one that is given, and has a gap in r²SCAN+U that is about 0.4 eV wider."]}}